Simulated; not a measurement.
{"material": "amorphous B₀.₇Nb₀.₃O₁.₈ on 4H-SiC", "family": "amorphous insulators on GaN and silicon carbide", "design": {"channel": "4H-SiC", "host": "B", "guest": "Nb", "share": 0.3, "nitrogen": 0}, "what": "one periodic stack of amorphous B₀.₇Nb₀.₃O₁.₈ and 4H-SiC(0001), with two interfaces", "formula": "Nb12B28C120H24O84Si120", "method": "Quenched from the melt with the learned potential PET-MAD, and partly relaxed in r²SCAN with the channel's inner planes held. The barriers use this stack's line-up, HSE06 edges for the channel, and dielectric-dependent PBE0 edges for the vibrating glass. The channel is two mirrored halves, whose backs are capped with hydrogen and face each other across a gap.", "check_against_measurements": {"summary": "Barriers for holes were compared with 18 photoemission values from three groups, mostly of simple oxides on GaN. A change of insulator within one group's values was 0.63 eV off, against 1.03 eV for predicting no change, but among the metal oxides alone it was hardly better than predicting no change. Barriers for electrons failed the same check (1.6 eV off, no better than no change), and oxynitrides, the interface's own dipole and the other properties are unchecked.", "properties": {"barrier for holes": {"bar": "missed, with an error in a change of 0.63 eV, where 0.5 was allowed and predicting no change gives 1.03", "least_change_taken_as_resolved": "0.65 eV"}}, "failed": {"barrier for electrons": "an error in a change of 1.63 eV, against a bar of 0.50 and 1.60 for predicting no change"}}, "known_limit": "Against 12 measured cases on GaN and SiC, ten of this method's conduction edges were within about 0.8 eV, as often high as low. MgO's was about 3 eV too low, and that of an oxide of Al and Ti 1.5 eV too high. So a change in the barrier for electrons between insulators was no better than predicting none.", "caveats": ["By our own rule, a cell is partly crystallised if its cations' strongest Bragg peak is over half a perfect crystal's. Glassy ones have 0.15 to 0.4 of it, and some lie between.", "The hybrid's gaps of these glasses can miss those of real films by about 2 eV either way. Silica's is 9.9 eV against a measured 8.9 (Afanas'ev and Stesmans, 2000), and MgO's barriers on GaN are 2.3 eV for holes and 0.1 for electrons, against a measured 1.2 and 2.8 (Supardan and colleagues, 2019)."], "quench_ps": 13.8, "partly_crystallised": false, "strongest_bragg_peak_of_the_cations": 0.184, "barriers_ev": {"electrons": 1.144, "holes": 2.548}, "r2scan_gap_at_one_k_point_ev": 1.463, "largest_force_left_ev_angstrom": 0.217, "structure_from_learned_potential": {"lattice_angstrom": [[9.228, 5.328, 0.0], [-9.228, 5.328, 0.0], [0.0, 0.0, 47.884]], "sites_fractional": [["Si", 0.0023, 0.4971, 0.5725], ["Si", 0.17, 0.8389, 0.5719], ["Si", 0.997, 0.0021, 0.5714], ["Si", 0.1651, 0.3383, 0.5725], ["Si", 0.3405, 0.6716, 0.5713], ["Si", 0.3312, 0.1617, 0.5726], ["Si", 0.4979, 0.4974, 0.5717], ["Si", 0.6619, 0.8311, 0.5695], ["Si", 0.5025, 0.0029, 0.57], ["Si", 0.6679, 0.3384, 0.5735], ["Si", 0.8347, 0.6689, 0.5717], ["Si", 0.8356, 0.1621, 0.5722], ["C", 0.1685, 0.6682, 0.5606], ["C", 0.3348, 0.001, 0.5578], ["C", 0.1674, 0.1699, 0.5603], ["C", 0.3338, 0.5013, 0.5592], ["C", 0.4998, 0.8361, 0.5569], ["C", 0.4982, 0.3303, 0.5597], ["C", 0.6659, 0.6646, 0.5586], ["C", 0.8304, 0.9969, 0.5577], ["C", 0.6714, 0.1719, 0.5603], ["C", 0.8365, 0.502, 0.5599], ["C", 0.0011, 0.8357, 0.5596], ["C", 0.9982, 0.3311, 0.5585], ["Si", 0.167, 0.667, 0.5201], ["Si", 0.3335, 0.0002, 0.5191], ["Si", 0.167, 0.1677, 0.5201], ["Si", 0.3333, 0.5, 0.5196], ["Si", 0.4996, 0.8337, 0.5185], ["Si", 0.4994, 0.3323, 0.52], ["Si", 0.6665, 0.666, 0.5193], ["Si", 0.8328, 0.9997, 0.519], ["Si", 0.6681, 0.1684, 0.5201], ["Si", 0.8339, 0.5, 0.52], ["Si", 0.0, 0.8337, 0.5198], ["Si", 0.9994, 0.3326, 0.5195], ["C", 0.1667, 0.5, 0.5067], ["C", 0.3333, 0.8333, 0.5067], ["C", 0.1667, 1.0, 0.5067], ["C", 0.3333, 0.3333, 0.5067], ["C", 0.5, 0.6667, 0.5067], ["C", 0.5, 0.1667, 0.5067], ["C", 0.6667, 0.5, 0.5067], ["C", 0.8333, 0.8333, 0.5067], ["C", 0.6667, 1.0, 0.5067], ["C", 0.8333, 0.3333, 0.5067], ["C", 0.0, 0.6667, 0.5067], ["C", 0.0, 0.1667, 0.5067], ["Si", 0.1667, 0.5, 0.4671], ["Si", 0.3333, 0.8333, 0.4671], ["Si", 0.1667, 1.0, 0.4671], ["Si", 0.3333, 0.3333, 0.4671], ["Si", 0.5, 0.6667, 0.4671], ["Si", 0.5, 0.1667, 0.4671], ["Si", 0.6667, 0.5, 0.4671], ["Si", 0.8333, 0.8333, 0.4671], ["Si", 0.6667, 1.0, 0.4671], ["Si", 0.8333, 0.3333, 0.4671], ["Si", 0.0, 0.6667, 0.4671], ["Si", 0.0, 0.1667, 0.4671], ["C", 0.1667, 0.6667, 0.454], ["C", 0.3333, 0.0, 0.454], ["C", 0.1667, 0.1667, 0.454], ["C", 0.3333, 0.5, 0.454], ["C", 0.5, 0.8333, 0.454], ["C", 0.5, 0.3333, 0.454], ["C", 0.6667, 0.6667, 0.454], ["C", 0.8333, 0.0, 0.454], ["C", 0.6667, 0.1667, 0.454], ["C", 0.8333, 0.5, 0.454], ["C", 0.0, 0.8333, 0.454], ["C", 0.0, 0.3333, 0.454], ["Si", 0.1667, 0.6667, 0.4145], ["Si", 0.3333, 0.0, 0.4145], ["Si", 0.1667, 0.1667, 0.4145], ["Si", 0.3333, 0.5, 0.4145], ["Si", 0.5, 0.8333, 0.4145], ["Si", 0.5, 0.3333, 0.4145], ["Si", 0.6667, 0.6667, 0.4145], ["Si", 0.8333, 0.0, 0.4145], ["Si", 0.6667, 0.1667, 0.4145], ["Si", 0.8333, 0.5, 0.4145], ["Si", 0.0, 0.8333, 0.4145], ["Si", 0.0, 0.3333, 0.4145], ["C", 1.0, 0.5, 0.4015], ["C", 0.1667, 0.8333, 0.4015], ["C", 0.0, 0.0, 0.4015], ["C", 0.1667, 0.3333, 0.4015], ["C", 0.3333, 0.6667, 0.4015], ["C", 0.3333, 0.1667, 0.4015], ["C", 0.5, 0.5, 0.4015], ["C", 0.6667, 0.8333, 0.4015], ["C", 0.5, 1.0, 0.4015], ["C", 0.6667, 0.3333, 0.4015], ["C", 0.8333, 0.6667, 0.4015], ["C", 0.8333, 0.1667, 0.4015], ["Si", 1.0, 0.5, 0.362], ["Si", 0.1667, 0.8333, 0.362], ["Si", 0.0, 0.0, 0.362], ["Si", 0.1667, 0.3333, 0.362], ["Si", 0.3333, 0.6667, 0.362], ["Si", 0.3333, 0.1667, 0.362], ["Si", 0.5, 0.5, 0.362], ["Si", 0.6667, 0.8333, 0.362], ["Si", 0.5, 1.0, 0.362], ["Si", 0.6667, 0.3333, 0.362], ["Si", 0.8333, 0.6667, 0.362], ["Si", 0.8333, 0.1667, 0.362], ["C", 0.1667, 0.6667, 0.3488], ["C", 0.3333, 0.0, 0.3488], ["C", 0.1667, 0.1667, 0.3488], ["C", 0.3333, 0.5, 0.3488], ["C", 0.5, 0.8333, 0.3488], ["C", 0.5, 0.3333, 0.3488], ["C", 0.6667, 0.6667, 0.3488], ["C", 0.8333, 0.0, 0.3488], ["C", 0.6667, 0.1667, 0.3488], ["C", 0.8333, 0.5, 0.3488], ["C", 0.0, 0.8333, 0.3488], ["C", 0.0, 0.3333, 0.3488], ["H", 0.1667, 0.6667, 0.3265], ["H", 0.3333, 0.0, 0.3265], ["H", 0.1667, 0.1667, 0.3265], ["H", 0.3333, 0.5, 0.3265], ["H", 0.5, 0.8333, 0.3265], ["H", 0.5, 0.3333, 0.3265], ["H", 0.6667, 0.6667, 0.3265], ["H", 0.8333, 0.0, 0.3265], ["H", 0.6667, 0.1667, 0.3265], ["H", 0.8333, 0.5, 0.3265], ["H", 0.0, 0.8333, 0.3265], ["H", 0.0, 0.3333, 0.3265], ["Si", 0.002, 0.5062, 0.0016], ["Si", 0.1635, 0.8294, 0.0004], ["Si", 0.9947, 0.9962, 0.9996], ["Si", 0.1598, 0.3318, 0.0002], ["Si", 0.3353, 0.667, 0.0012], ["Si", 0.3304, 0.1691, 0.9992], ["Si", 0.4938, 0.5038, 0.9996], ["Si", 0.6676, 0.8396, 0.9996], ["Si", 0.4952, 0.0083, 0.9968], ["Si", 0.668, 0.3429, 0.9984], ["Si", 0.8285, 0.6648, 0.0006], ["Si", 0.837, 0.1702, 0.0003], ["C", 0.1697, 0.6684, 0.0144], ["C", 0.3286, 0.0009, 0.0124], ["C", 0.1628, 0.1661, 0.0125], ["C", 0.328, 0.4974, 0.0138], ["C", 0.4995, 0.8401, 0.0118], ["C", 0.4993, 0.3375, 0.012], ["C", 0.663, 0.6689, 0.0128], ["C", 0.8326, 0.0027, 0.0139], ["C", 0.6669, 0.172, 0.0106], ["C", 0.8327, 0.5016, 0.0137], ["C", 0.997, 0.8311, 0.0128], ["C", 0.9984, 0.3372, 0.0138], ["Si", 0.1676, 0.6671, 0.0531], ["Si", 0.3326, 1.0, 0.052], ["Si", 0.166, 0.1664, 0.0522], ["Si", 0.3322, 0.499, 0.0528], ["Si", 0.5001, 0.8354, 0.0519], ["Si", 0.5001, 0.3343, 0.052], ["Si", 0.6659, 0.6671, 0.0523], ["Si", 0.8332, 0.0003, 0.0527], ["Si", 0.6665, 0.1676, 0.0515], ["Si", 0.8328, 0.4997, 0.0528], ["Si", 0.9995, 0.8331, 0.0524], ["Si", 0.9998, 0.3339, 0.0529], ["C", 0.1667, 0.5, 0.0656], ["C", 0.3333, 0.8333, 0.0656], ["C", 0.1667, 1.0, 0.0656], ["C", 0.3333, 0.3333, 0.0656], ["C", 0.5, 0.6667, 0.0656], ["C", 0.5, 0.1667, 0.0656], ["C", 0.6667, 0.5, 0.0656], ["C", 0.8333, 0.8333, 0.0656], ["C", 0.6667, 1.0, 0.0656], ["C", 0.8333, 0.3333, 0.0656], ["C", 0.0, 0.6667, 0.0656], ["C", 0.0, 0.1667, 0.0656], ["Si", 0.1667, 0.5, 0.1052], ["Si", 0.3333, 0.8333, 0.1052], ["Si", 0.1667, 1.0, 0.1052], ["Si", 0.3333, 0.3333, 0.1052], ["Si", 0.5, 0.6667, 0.1052], ["Si", 0.5, 0.1667, 0.1052], ["Si", 0.6667, 0.5, 0.1052], ["Si", 0.8333, 0.8333, 0.1052], ["Si", 0.6667, 1.0, 0.1052], ["Si", 0.8333, 0.3333, 0.1052], ["Si", 0.0, 0.6667, 0.1052], ["Si", 0.0, 0.1667, 0.1052], ["C", 0.1667, 0.6667, 0.1183], ["C", 0.3333, 0.0, 0.1183], ["C", 0.1667, 0.1667, 0.1183], ["C", 0.3333, 0.5, 0.1183], ["C", 0.5, 0.8333, 0.1183], ["C", 0.5, 0.3333, 0.1183], ["C", 0.6667, 0.6667, 0.1183], ["C", 0.8333, 0.0, 0.1183], ["C", 0.6667, 0.1667, 0.1183], ["C", 0.8333, 0.5, 0.1183], ["C", 0.0, 0.8333, 0.1183], ["C", 0.0, 0.3333, 0.1183], ["Si", 0.1667, 0.6667, 0.1578], ["Si", 0.3333, 0.0, 0.1578], ["Si", 0.1667, 0.1667, 0.1578], ["Si", 0.3333, 0.5, 0.1578], ["Si", 0.5, 0.8333, 0.1578], ["Si", 0.5, 0.3333, 0.1578], ["Si", 0.6667, 0.6667, 0.1578], ["Si", 0.8333, 0.0, 0.1578], ["Si", 0.6667, 0.1667, 0.1578], ["Si", 0.8333, 0.5, 0.1578], ["Si", 0.0, 0.8333, 0.1578], ["Si", 0.0, 0.3333, 0.1578], ["C", 1.0, 0.5, 0.1708], ["C", 0.1667, 0.8333, 0.1708], ["C", 0.0, 0.0, 0.1708], ["C", 0.1667, 0.3333, 0.1708], ["C", 0.3333, 0.6667, 0.1708], ["C", 0.3333, 0.1667, 0.1708], ["C", 0.5, 0.5, 0.1708], ["C", 0.6667, 0.8333, 0.1708], ["C", 0.5, 1.0, 0.1708], ["C", 0.6667, 0.3333, 0.1708], ["C", 0.8333, 0.6667, 0.1708], ["C", 0.8333, 0.1667, 0.1708], ["Si", 1.0, 0.5, 0.2103], ["Si", 0.1667, 0.8333, 0.2103], ["Si", 0.0, 0.0, 0.2103], ["Si", 0.1667, 0.3333, 0.2103], ["Si", 0.3333, 0.6667, 0.2103], ["Si", 0.3333, 0.1667, 0.2103], ["Si", 0.5, 0.5, 0.2103], ["Si", 0.6667, 0.8333, 0.2103], ["Si", 0.5, 1.0, 0.2103], ["Si", 0.6667, 0.3333, 0.2103], ["Si", 0.8333, 0.6667, 0.2103], ["Si", 0.8333, 0.1667, 0.2103], ["C", 0.1667, 0.6667, 0.2235], ["C", 0.3333, 0.0, 0.2235], ["C", 0.1667, 0.1667, 0.2235], ["C", 0.3333, 0.5, 0.2235], ["C", 0.5, 0.8333, 0.2235], ["C", 0.5, 0.3333, 0.2235], ["C", 0.6667, 0.6667, 0.2235], ["C", 0.8333, 0.0, 0.2235], ["C", 0.6667, 0.1667, 0.2235], ["C", 0.8333, 0.5, 0.2235], ["C", 0.0, 0.8333, 0.2235], ["C", 0.0, 0.3333, 0.2235], ["H", 0.1667, 0.6667, 0.2458], ["H", 0.3333, 0.0, 0.2458], ["H", 0.1667, 0.1667, 0.2458], ["H", 0.3333, 0.5, 0.2458], ["H", 0.5, 0.8333, 0.2458], ["H", 0.5, 0.3333, 0.2458], ["H", 0.6667, 0.6667, 0.2458], ["H", 0.8333, 0.0, 0.2458], ["H", 0.6667, 0.1667, 0.2458], ["H", 0.8333, 0.5, 0.2458], ["H", 0.0, 0.8333, 0.2458], ["H", 0.0, 0.3333, 0.2458], ["B", 0.4819, 0.3719, 0.8856], ["O", 0.7478, 0.0452, 0.6889], ["O", 0.4366, 0.2937, 0.861], ["O", 0.1372, 0.0403, 0.8755], ["O", 0.7747, 0.8801, 0.8242], ["Nb", 0.3, 0.6736, 0.9056], ["O", 0.4551, 0.1321, 0.8086], ["Nb", 0.4756, 0.3174, 0.8213], ["O", 0.5738, 0.8021, 0.6946], ["O", 0.6446, 0.191, 0.6792], ["Nb", 0.7396, 0.5635, 0.7043], ["B", 0.0053, 0.2683, 0.8738], ["O", 0.1273, 0.1327, 0.8316], ["O", 0.6749, 0.376, 0.9635], ["O", 0.1868, 0.8695, 0.6058], ["O", 0.6779, 0.8514, 0.9658], ["B", 0.1316, 0.144, 0.8605], ["O", 0.3748, 0.691, 0.6053], ["O", 0.5892, 0.727, 0.8545], ["O", 0.1534, 0.7102, 0.7274], ["O", 0.3307, 0.4841, 0.7565], ["O", 0.3668, 0.5556, 0.9248], ["O", 0.1172, 0.5139, 0.8232], ["O", 0.5551, 0.1063, 0.9123], ["O", 0.4688, 0.3098, 0.9108], ["O", 0.2917, 0.845, 0.7672], ["O", 0.3226, 0.1298, 0.6067], ["B", 0.8903, 0.0478, 0.619], ["B", 0.7498, 0.1511, 0.8683], ["B", 0.6981, 0.9212, 0.8072], ["O", 0.3775, 0.6324, 0.8077], ["O", 0.7593, 0.2858, 0.8671], ["O", 0.4858, 0.0357, 0.9638], ["B", 0.5867, 0.9992, 0.9016], ["O", 0.0874, 0.2765, 0.796], ["O", 0.5487, 0.5239, 0.8825], ["B", 0.7658, 0.1782, 0.6815], ["O", 0.6235, 0.0276, 0.8724], ["O", 0.5794, 0.0323, 0.7667], ["Nb", 0.8556, 0.6788, 0.8932], ["O", 0.87, 0.1751, 0.9663], ["B", 0.5078, 0.7856, 0.6169], ["O", 0.8978, 0.2957, 0.6769], ["B", 0.0889, 0.4249, 0.6207], ["O", 0.3374, 0.2834, 0.718], ["B", 0.0515, 0.6002, 0.7117], ["O", 0.3434, 0.65, 0.967], ["O", 0.361, 0.5849, 0.8705], ["Nb", 0.2199, 0.4854, 0.7893], ["B", 0.0232, 0.421, 0.6725], ["O", 0.1528, 0.7948, 0.9665], ["B", 0.7496, 0.5152, 0.9508], ["O", 0.7651, 0.5317, 0.9229], ["B", 0.4606, 0.954, 0.6303], ["O", 0.3138, 0.3579, 0.8133], ["O", 0.848, 0.1391, 0.6061], ["B", 0.1686, 0.248, 0.8142], ["O", 0.9794, 0.0086, 0.6051], ["O", 0.3608, 0.984, 0.6412], ["O", 0.5778, 0.9288, 0.8153], ["O", 0.9916, 0.1591, 0.9279], ["B", 0.0067, 0.2241, 0.9527], ["O", 0.4538, 0.8519, 0.9052], ["O", 0.0154, 0.4829, 0.6065], ["O", 0.1352, 0.3193, 0.9658], ["Nb", 0.7204, 0.8407, 0.6701], ["B", 0.1509, 0.9622, 0.8964], ["O", 0.41, 0.1281, 0.6953], ["B", 0.1994, 0.7176, 0.7546], ["O", 0.8219, 0.7528, 0.8596], ["O", 0.6359, 0.8252, 0.6033], ["O", 0.8913, 0.5373, 0.8756], ["O", 0.2645, 0.0149, 0.9146], ["O", 0.8129, 0.6401, 0.9667], ["B", 0.3957, 0.5714, 0.9526], ["O", 0.3392, 0.1779, 0.9654], ["O", 0.1008, 0.4355, 0.6487], ["Nb", 0.2719, 0.6647, 0.84], ["O", 0.2965, 0.8324, 0.8237], ["B", 0.5201, 0.095, 0.6938], ["O", 0.6844, 0.9463, 0.7338], ["O", 0.5078, 0.863, 0.6405], ["O", 0.1484, 0.6541, 0.9282], ["O", 0.8463, 0.9932, 0.6446], ["Nb", 0.4388, 0.9613, 0.7959], ["B", 0.6185, 0.9435, 0.7082], ["Nb", 0.4351, 0.1443, 0.9336], ["O", 0.8159, 0.7564, 0.6895], ["O", 0.8779, 0.1482, 0.8661], ["O", 0.8246, 0.6635, 0.6065], ["O", 0.0083, 0.3959, 0.8805], ["B", 0.286, 0.9978, 0.6185], ["O", 0.5029, 0.4925, 0.606], ["B", 0.8862, 0.4077, 0.8746], ["O", 0.6346, 0.682, 0.6462], ["Nb", 0.8241, 0.9591, 0.9372], ["O", 0.4837, 0.3433, 0.7745], ["O", 0.5797, 0.3633, 0.7133], ["Nb", 0.4635, 0.4306, 0.7452], ["Nb", 0.6678, 0.5289, 0.6284], ["O", 0.148, 0.5841, 0.7676], ["O", 0.0163, 0.5306, 0.9674], ["O", 0.8119, 0.8116, 0.9151], ["B", 0.5016, 0.6083, 0.8699], ["O", 0.5095, 0.007, 0.6038], ["O", 0.9063, 0.5642, 0.7148], ["B", 0.7309, 0.7884, 0.8463], ["O", 0.6692, 0.3707, 0.6074], ["O", 0.7001, 0.9952, 0.917], ["B", 0.1063, 0.6615, 0.9546], ["O", 0.4743, 0.5169, 0.9654], ["O", 0.7444, 0.9528, 0.7803], ["B", 0.6703, 0.9797, 0.7599], ["O", 0.0852, 0.5337, 0.6913], ["O", 0.9736, 0.9789, 0.9663], ["O", 0.6429, 0.4673, 0.8208], ["O", 0.2029, 0.6944, 0.8741], ["O", 0.7017, 0.4929, 0.6652], ["O", 0.049, 0.8177, 0.8985], ["O", 0.5059, 0.9778, 0.7067], ["B", 0.4374, 0.2519, 0.7074], ["O", 0.1298, 0.2621, 0.872], ["O", 0.6427, 0.6026, 0.7334], ["O", 0.1559, 0.3614, 0.6063]]}, "structure_after_r2scan": {"lattice_angstrom": [[9.228, 5.328, 0.0], [-9.228, 5.328, 0.0], [0.0, 0.0, 47.884]], "sites_fractional": [["Si", 0.0026, 0.4966, 0.5726], ["Si", 0.1696, 0.8387, 0.5721], ["Si", 0.9961, 0.0007, 0.5718], ["Si", 0.1651, 0.3373, 0.5726], ["Si", 0.3399, 0.6702, 0.5717], ["Si", 0.3308, 0.1617, 0.5726], ["Si", 0.4998, 0.4973, 0.5726], ["Si", 0.6616, 0.8309, 0.5705], ["Si", 0.5019, 0.002, 0.5704], ["Si", 0.6683, 0.3362, 0.5732], ["Si", 0.8359, 0.6674, 0.5716], ["Si", 0.8359, 0.1623, 0.5722], ["C", 0.1686, 0.6681, 0.5607], ["C", 0.3347, 0.0006, 0.5579], ["C", 0.1665, 0.1688, 0.5605], ["C", 0.3348, 0.5004, 0.5596], ["C", 0.4997, 0.8353, 0.5572], ["C", 0.4984, 0.3301, 0.5599], ["C", 0.6667, 0.665, 0.5593], ["C", 0.8298, 0.996, 0.558], ["C", 0.6709, 0.17, 0.5602], ["C", 0.8369, 0.5005, 0.5597], ["C", 0.001, 0.8352, 0.5596], ["C", 0.9987, 0.331, 0.5585], ["Si", 0.1671, 0.6671, 0.5202], ["Si", 0.3335, 0.0, 0.5192], ["Si", 0.1668, 0.1674, 0.5202], ["Si", 0.3337, 0.4998, 0.5199], ["Si", 0.4996, 0.8336, 0.5188], ["Si", 0.4994, 0.3323, 0.5201], ["Si", 0.6666, 0.6662, 0.5197], ["Si", 0.8324, 0.9992, 0.5192], ["Si", 0.668, 0.1679, 0.52], ["Si", 0.834, 0.4996, 0.52], ["Si", 1.0, 0.8336, 0.5198], ["Si", 0.9994, 0.3326, 0.5196], ["C", 0.1667, 0.5, 0.5067], ["C", 0.3333, 0.8333, 0.5067], ["C", 0.1667, 1.0, 0.5067], ["C", 0.3333, 0.3333, 0.5067], ["C", 0.5, 0.6667, 0.5067], ["C", 0.5, 0.1667, 0.5067], ["C", 0.6667, 0.5, 0.5067], ["C", 0.8333, 0.8333, 0.5067], ["C", 0.6667, 1.0, 0.5067], ["C", 0.8333, 0.3333, 0.5067], ["C", 0.0, 0.6667, 0.5067], ["C", 0.0, 0.1667, 0.5067], ["Si", 0.1667, 0.5, 0.4671], ["Si", 0.3333, 0.8333, 0.4671], ["Si", 0.1667, 1.0, 0.4671], ["Si", 0.3333, 0.3333, 0.4671], ["Si", 0.5, 0.6667, 0.4671], ["Si", 0.5, 0.1667, 0.4671], ["Si", 0.6667, 0.5, 0.4671], ["Si", 0.8333, 0.8333, 0.4671], ["Si", 0.6667, 1.0, 0.4671], ["Si", 0.8333, 0.3333, 0.4671], ["Si", 0.0, 0.6667, 0.4671], ["Si", 0.0, 0.1667, 0.4671], ["C", 0.1667, 0.6667, 0.454], ["C", 0.3333, 0.0, 0.454], ["C", 0.1667, 0.1667, 0.454], ["C", 0.3333, 0.5, 0.454], ["C", 0.5, 0.8333, 0.454], ["C", 0.5, 0.3333, 0.454], ["C", 0.6667, 0.6667, 0.454], ["C", 0.8333, 0.0, 0.454], ["C", 0.6667, 0.1667, 0.454], ["C", 0.8333, 0.5, 0.454], ["C", 0.0, 0.8333, 0.454], ["C", 0.0, 0.3333, 0.454], ["Si", 0.1667, 0.6667, 0.4145], ["Si", 0.3333, 0.0, 0.4145], ["Si", 0.1667, 0.1667, 0.4145], ["Si", 0.3333, 0.5, 0.4145], ["Si", 0.5, 0.8333, 0.4145], ["Si", 0.5, 0.3333, 0.4145], ["Si", 0.6667, 0.6667, 0.4145], ["Si", 0.8333, 0.0, 0.4145], ["Si", 0.6667, 0.1667, 0.4145], ["Si", 0.8333, 0.5, 0.4145], ["Si", 0.0, 0.8333, 0.4145], ["Si", 0.0, 0.3333, 0.4145], ["C", 1.0, 0.5, 0.4015], ["C", 0.1667, 0.8333, 0.4015], ["C", 0.0, 0.0, 0.4015], ["C", 0.1667, 0.3333, 0.4015], ["C", 0.3333, 0.6667, 0.4015], ["C", 0.3333, 0.1667, 0.4015], ["C", 0.5, 0.5, 0.4015], ["C", 0.6667, 0.8333, 0.4015], ["C", 0.5, 1.0, 0.4015], ["C", 0.6667, 0.3333, 0.4015], ["C", 0.8333, 0.6667, 0.4015], ["C", 0.8333, 0.1667, 0.4015], ["Si", 1.0, 0.5, 0.362], ["Si", 0.1667, 0.8333, 0.362], ["Si", 0.0, 0.0, 0.362], ["Si", 0.1667, 0.3333, 0.362], ["Si", 0.3333, 0.6667, 0.362], ["Si", 0.3333, 0.1667, 0.362], ["Si", 0.5, 0.5, 0.362], ["Si", 0.6667, 0.8333, 0.362], ["Si", 0.5, 1.0, 0.362], ["Si", 0.6667, 0.3333, 0.362], ["Si", 0.8333, 0.6667, 0.362], ["Si", 0.8333, 0.1667, 0.362], ["C", 0.1667, 0.6667, 0.3488], ["C", 0.3333, 0.0, 0.3488], ["C", 0.1667, 0.1667, 0.3488], ["C", 0.3333, 0.5, 0.3488], ["C", 0.5, 0.8333, 0.3488], ["C", 0.5, 0.3333, 0.3488], ["C", 0.6667, 0.6667, 0.3488], ["C", 0.8333, 0.0, 0.3488], ["C", 0.6667, 0.1667, 0.3488], ["C", 0.8333, 0.5, 0.3488], ["C", 0.0, 0.8333, 0.3488], ["C", 0.0, 0.3333, 0.3488], ["H", 0.1667, 0.6667, 0.3265], ["H", 0.3333, 0.0, 0.3265], ["H", 0.1667, 0.1667, 0.3265], ["H", 0.3333, 0.5, 0.3265], ["H", 0.5, 0.8333, 0.3265], ["H", 0.5, 0.3333, 0.3265], ["H", 0.6667, 0.6667, 0.3265], ["H", 0.8333, 0.0, 0.3265], ["H", 0.6667, 0.1667, 0.3265], ["H", 0.8333, 0.5, 0.3265], ["H", 0.0, 0.8333, 0.3265], ["H", 0.0, 0.3333, 0.3265], ["Si", 0.0021, 0.5037, 0.0019], ["Si", 0.1643, 0.827, 0.0004], ["Si", 0.996, 0.9943, 0.0001], ["Si", 0.16, 0.3296, 0.0003], ["Si", 0.3365, 0.6647, 0.0014], ["Si", 0.3321, 0.167, 0.9994], ["Si", 0.4952, 0.5015, 0.0003], ["Si", 0.669, 0.8371, 0.9999], ["Si", 0.4966, 0.0048, 0.9978], ["Si", 0.6682, 0.3392, 0.9994], ["Si", 0.8283, 0.6618, 0.0011], ["Si", 0.8372, 0.1679, 0.0005], ["C", 0.1706, 0.6664, 0.0144], ["C", 0.3292, 0.9985, 0.0126], ["C", 0.1643, 0.1645, 0.0124], ["C", 0.3283, 0.495, 0.014], ["C", 0.5007, 0.8375, 0.0119], ["C", 0.4998, 0.3354, 0.0124], ["C", 0.6639, 0.6672, 0.0132], ["C", 0.8335, 0.0009, 0.014], ["C", 0.6676, 0.1694, 0.0112], ["C", 0.8333, 0.4993, 0.0141], ["C", 0.9979, 0.8288, 0.0129], ["C", 0.9987, 0.3353, 0.0139], ["Si", 0.1678, 0.6667, 0.0531], ["Si", 0.3323, 0.9993, 0.0521], ["Si", 0.1663, 0.1661, 0.0521], ["Si", 0.3319, 0.4984, 0.0529], ["Si", 0.5003, 0.8348, 0.0519], ["Si", 0.5, 0.3339, 0.0522], ["Si", 0.666, 0.6668, 0.0525], ["Si", 0.8332, 0.0, 0.0527], ["Si", 0.6668, 0.1672, 0.0517], ["Si", 0.833, 0.4993, 0.053], ["Si", 0.9997, 0.8326, 0.0524], ["Si", 0.9998, 0.3337, 0.0529], ["C", 0.1667, 0.5, 0.0656], ["C", 0.3333, 0.8333, 0.0656], ["C", 0.1667, 1.0, 0.0656], ["C", 0.3333, 0.3333, 0.0656], ["C", 0.5, 0.6667, 0.0656], ["C", 0.5, 0.1667, 0.0656], ["C", 0.6667, 0.5, 0.0656], ["C", 0.8333, 0.8333, 0.0656], ["C", 0.6667, 1.0, 0.0656], ["C", 0.8333, 0.3333, 0.0656], ["C", 0.0, 0.6667, 0.0656], ["C", 0.0, 0.1667, 0.0656], ["Si", 0.1667, 0.5, 0.1052], ["Si", 0.3333, 0.8333, 0.1052], ["Si", 0.1667, 1.0, 0.1052], ["Si", 0.3333, 0.3333, 0.1052], ["Si", 0.5, 0.6667, 0.1052], ["Si", 0.5, 0.1667, 0.1052], ["Si", 0.6667, 0.5, 0.1052], ["Si", 0.8333, 0.8333, 0.1052], ["Si", 0.6667, 1.0, 0.1052], ["Si", 0.8333, 0.3333, 0.1052], ["Si", 0.0, 0.6667, 0.1052], ["Si", 0.0, 0.1667, 0.1052], ["C", 0.1667, 0.6667, 0.1183], ["C", 0.3333, 0.0, 0.1183], ["C", 0.1667, 0.1667, 0.1183], ["C", 0.3333, 0.5, 0.1183], ["C", 0.5, 0.8333, 0.1183], ["C", 0.5, 0.3333, 0.1183], ["C", 0.6667, 0.6667, 0.1183], ["C", 0.8333, 0.0, 0.1183], ["C", 0.6667, 0.1667, 0.1183], ["C", 0.8333, 0.5, 0.1183], ["C", 0.0, 0.8333, 0.1183], ["C", 0.0, 0.3333, 0.1183], ["Si", 0.1667, 0.6667, 0.1578], ["Si", 0.3333, 0.0, 0.1578], ["Si", 0.1667, 0.1667, 0.1578], ["Si", 0.3333, 0.5, 0.1578], ["Si", 0.5, 0.8333, 0.1578], ["Si", 0.5, 0.3333, 0.1578], ["Si", 0.6667, 0.6667, 0.1578], ["Si", 0.8333, 0.0, 0.1578], ["Si", 0.6667, 0.1667, 0.1578], ["Si", 0.8333, 0.5, 0.1578], ["Si", 0.0, 0.8333, 0.1578], ["Si", 0.0, 0.3333, 0.1578], ["C", 1.0, 0.5, 0.1708], ["C", 0.1667, 0.8333, 0.1708], ["C", 0.0, 0.0, 0.1708], ["C", 0.1667, 0.3333, 0.1708], ["C", 0.3333, 0.6667, 0.1708], ["C", 0.3333, 0.1667, 0.1708], ["C", 0.5, 0.5, 0.1708], ["C", 0.6667, 0.8333, 0.1708], ["C", 0.5, 1.0, 0.1708], ["C", 0.6667, 0.3333, 0.1708], ["C", 0.8333, 0.6667, 0.1708], ["C", 0.8333, 0.1667, 0.1708], ["Si", 1.0, 0.5, 0.2103], ["Si", 0.1667, 0.8333, 0.2103], ["Si", 0.0, 0.0, 0.2103], ["Si", 0.1667, 0.3333, 0.2103], ["Si", 0.3333, 0.6667, 0.2103], ["Si", 0.3333, 0.1667, 0.2103], ["Si", 0.5, 0.5, 0.2103], ["Si", 0.6667, 0.8333, 0.2103], ["Si", 0.5, 1.0, 0.2103], ["Si", 0.6667, 0.3333, 0.2103], ["Si", 0.8333, 0.6667, 0.2103], ["Si", 0.8333, 0.1667, 0.2103], ["C", 0.1667, 0.6667, 0.2235], ["C", 0.3333, 0.0, 0.2235], ["C", 0.1667, 0.1667, 0.2235], ["C", 0.3333, 0.5, 0.2235], ["C", 0.5, 0.8333, 0.2235], ["C", 0.5, 0.3333, 0.2235], ["C", 0.6667, 0.6667, 0.2235], ["C", 0.8333, 0.0, 0.2235], ["C", 0.6667, 0.1667, 0.2235], ["C", 0.8333, 0.5, 0.2235], ["C", 0.0, 0.8333, 0.2235], ["C", 0.0, 0.3333, 0.2235], ["H", 0.1667, 0.6667, 0.2458], ["H", 0.3333, 0.0, 0.2458], ["H", 0.1667, 0.1667, 0.2458], ["H", 0.3333, 0.5, 0.2458], ["H", 0.5, 0.8333, 0.2458], ["H", 0.5, 0.3333, 0.2458], ["H", 0.6667, 0.6667, 0.2458], ["H", 0.8333, 0.0, 0.2458], ["H", 0.6667, 0.1667, 0.2458], ["H", 0.8333, 0.5, 0.2458], ["H", 0.0, 0.8333, 0.2458], ["H", 0.0, 0.3333, 0.2458], ["B", 0.4994, 0.3676, 0.8864], ["O", 0.7987, 0.0267, 0.697], ["O", 0.4595, 0.287, 0.8619], ["O", 0.1468, 0.0247, 0.8769], ["O", 0.8135, 0.8729, 0.8267], ["Nb", 0.3065, 0.6678, 0.9056], ["O", 0.5065, 0.1309, 0.8103], ["Nb", 0.5173, 0.3114, 0.8233], ["O", 0.6073, 0.7862, 0.6935], ["O", 0.7042, 0.1778, 0.6837], ["Nb", 0.7865, 0.5633, 0.703], ["B", 0.0119, 0.2496, 0.8729], ["O", 0.1649, 0.1216, 0.832], ["O", 0.6762, 0.3682, 0.9644], ["O", 0.185, 0.8712, 0.606], ["O", 0.6825, 0.8456, 0.966], ["B", 0.1486, 0.128, 0.8605], ["O", 0.3734, 0.6884, 0.6056], ["O", 0.6205, 0.7315, 0.8573], ["O", 0.1987, 0.7093, 0.7282], ["O", 0.3894, 0.4804, 0.759], ["O", 0.3772, 0.5555, 0.9251], ["O", 0.1489, 0.5073, 0.8211], ["O", 0.5718, 0.1062, 0.914], ["O", 0.4826, 0.3084, 0.9119], ["O", 0.349, 0.8428, 0.7669], ["O", 0.3207, 0.132, 0.6069], ["B", 0.8914, 0.0512, 0.6192], ["B", 0.7558, 0.1404, 0.8682], ["B", 0.7417, 0.9138, 0.8087], ["O", 0.4144, 0.6161, 0.8114], ["O", 0.7718, 0.2778, 0.8667], ["O", 0.4899, 0.0297, 0.9646], ["B", 0.5923, 0.994, 0.9021], ["O", 0.1261, 0.2676, 0.7967], ["O", 0.5648, 0.5185, 0.8832], ["B", 0.8215, 0.1595, 0.688], ["O", 0.6256, 0.0218, 0.8728], ["O", 0.6376, 0.034, 0.768], ["Nb", 0.8767, 0.6699, 0.8958], ["O", 0.8695, 0.1714, 0.9665], ["B", 0.5044, 0.7871, 0.6174], ["O", 0.9573, 0.2743, 0.6859], ["B", 0.0862, 0.4207, 0.6207], ["O", 0.3936, 0.2739, 0.7211], ["B", 0.1006, 0.599, 0.7122], ["O", 0.3475, 0.6472, 0.9673], ["O", 0.3856, 0.5873, 0.871], ["Nb", 0.2649, 0.4763, 0.7904], ["B", 0.0566, 0.4069, 0.6761], ["O", 0.1549, 0.7905, 0.9665], ["B", 0.754, 0.5072, 0.952], ["O", 0.7784, 0.5219, 0.9242], ["B", 0.4549, 0.9531, 0.6306], ["O", 0.3525, 0.3429, 0.8125], ["O", 0.8502, 0.1421, 0.6061], ["B", 0.2066, 0.235, 0.8142], ["O", 0.9755, 0.0045, 0.6056], ["O", 0.3575, 0.9871, 0.6414], ["O", 0.6199, 0.9203, 0.816], ["O", 0.9901, 0.1519, 0.9283], ["B", 0.0053, 0.2199, 0.9529], ["O", 0.4526, 0.8497, 0.9059], ["O", 0.0155, 0.4816, 0.6067], ["O", 0.134, 0.3155, 0.9659], ["Nb", 0.7626, 0.8411, 0.6705], ["B", 0.1672, 0.9532, 0.8982], ["O", 0.4674, 0.1227, 0.6974], ["B", 0.256, 0.7158, 0.7543], ["O", 0.8447, 0.7383, 0.8618], ["O", 0.6344, 0.827, 0.6045], ["O", 0.9093, 0.5268, 0.8778], ["O", 0.2819, 0.0136, 0.9159], ["O", 0.8097, 0.6322, 0.9674], ["B", 0.4015, 0.5699, 0.9531], ["O", 0.3458, 0.1752, 0.9656], ["O", 0.0933, 0.4275, 0.6488], ["Nb", 0.2973, 0.6577, 0.8398], ["O", 0.3411, 0.8302, 0.823], ["B", 0.5738, 0.0846, 0.6967], ["O", 0.6897, 0.8883, 0.7377], ["O", 0.4973, 0.86, 0.641], ["O", 0.157, 0.6464, 0.9289], ["O", 0.8532, 0.0088, 0.6458], ["Nb", 0.489, 0.9611, 0.7961], ["B", 0.6506, 0.9154, 0.7115], ["Nb", 0.4501, 0.1442, 0.935], ["O", 0.8629, 0.756, 0.6878], ["O", 0.8806, 0.1308, 0.8665], ["O", 0.8328, 0.6593, 0.6063], ["O", 0.0204, 0.3798, 0.8797], ["B", 0.2844, 0.0, 0.6185], ["O", 0.5113, 0.4948, 0.607], ["B", 0.9009, 0.3968, 0.8746], ["O", 0.6684, 0.6894, 0.6462], ["Nb", 0.8283, 0.949, 0.9375], ["O", 0.5495, 0.3515, 0.7765], ["O", 0.6362, 0.3614, 0.7141], ["Nb", 0.521, 0.4297, 0.7467], ["Nb", 0.6778, 0.5234, 0.628], ["O", 0.2095, 0.5824, 0.7668], ["O", 0.0159, 0.5275, 0.9677], ["O", 0.8278, 0.802, 0.9164], ["B", 0.5252, 0.6089, 0.871], ["O", 0.5064, 0.0071, 0.6042], ["O", 0.9562, 0.5685, 0.7128], ["B", 0.7601, 0.7818, 0.8488], ["O", 0.6725, 0.3634, 0.6073], ["O", 0.701, 0.9769, 0.9164], ["B", 0.11, 0.6569, 0.9549], ["O", 0.4772, 0.5134, 0.9662], ["O", 0.7909, 0.9425, 0.7819], ["B", 0.7083, 0.959, 0.7618], ["O", 0.1332, 0.5213, 0.6942], ["O", 0.9764, 0.9763, 0.9667], ["O", 0.6819, 0.4632, 0.8254], ["O", 0.2116, 0.6775, 0.8725], ["O", 0.7184, 0.489, 0.6646], ["O", 0.0698, 0.8084, 0.9018], ["O", 0.5491, 0.9636, 0.7096], ["B", 0.4944, 0.2471, 0.7093], ["O", 0.1349, 0.2416, 0.8707], ["O", 0.6976, 0.6022, 0.733], ["O", 0.155, 0.3585, 0.6066]]}, "definitions": "The barrier for holes is the channel's valence edge less the insulator's, and that for electrons is the insulator's conduction edge less the channel's. By our own rule, the glass's valence edge passes over one filled level for every 20 anions, which in oxides usually puts it 0.2 to 0.7 eV under the highest, and with nitrogen can put it further. Its conduction edge passes over up to as many empty levels that are spread over fewer than ten atoms.", "run_times": ["r²SCAN and HSE06 on the channel's crystal (8 atoms): 8 s on 16 vCPUs (Intel Xeon).", "melt, quench and vibrations of the glass with PET-MAD, 6 runs (112 atoms): 1,916 to 3,108 s each on 4 vCPUs (AMD EPYC).", "r²SCAN relaxation of the glass in the DFT code, 6 runs (112 atoms): 292 to 1,281 s each on 16 vCPUs (AMD EPYC, Intel Xeon).", "levels of the glass in the DFT code, once with HSE06 and twice with dielectric-dependent PBE0, 6 runs (112 atoms): 316 to 474 s each on 16 vCPUs (AMD EPYC, Intel Xeon).", "melt and quench of the insulator on the channel with PET-MAD, 10 runs (292 atoms): 987 to 1,894 s each on 16 vCPUs (AMD EPYC, Intel Xeon).", "r²SCAN relaxation of the stack in the DFT code, 10 runs (388 atoms): 258 to 511 s each on 16 vCPUs (AMD EPYC, Intel Xeon)."]}